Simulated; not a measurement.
{"formula": "LaNb4O6", "space_group": "P4/mmm", "property": "plasma frequency and Fermi velocity", "method": {"name": "r²SCAN", "program": "The DFT code and BoltzTraP2 26.3.1", "known_error": "In our tests on 28 metals, its plasma frequencies missed the measured ones by 13% in the median and were mostly too high, most of all in the magnets Fe and FeSn, at 1.7 and 2.6 times the measured."}, "notes": ["BoltzTraP2 interpolated the bands from 354 irreducible k-points. The sums over the Fermi surface are at 300 K, without spin–orbit coupling. The plasma frequency is Drude's, unscreened. All electrons are taken to have one mean free path λ, which isn't calculated. Correlations that make electrons heavier are left out."], "values": {"plasma_frequency_eV": 3.23, "rms_fermi_velocity_1e5_m_per_s": 3.64, "resistivity_times_mean_free_path_1e-16_ohm_m2": 19.3, "lowest_plasma_frequency_eV": 2.04, "highest_plasma_frequency_eV": 3.69, "resistivity_times_mean_free_path_along_best_axis_1e-16_ohm_m2": 15.5, "resistivity_times_mean_free_path_along_worst_axis_1e-16_ohm_m2": 37.7}, "structure": {"cell": {"a": 4.191, "c": 7.961}, "sites": [["La", "1a", 0, 0, 0], ["Nb", "2e", 0, 0.5, 0.5], ["Nb", "2h", 0.5, 0.5, 0.2558], ["O", "1b", 0, 0, 0.5], ["O", "1c", 0.5, 0.5, 0], ["O", "4i", 0, 0.5, 0.2278]], "relaxed_in": "r²SCAN", "starting_structure": "a calculated one, made by putting other elements into a structure from the Materials Project or the Crystallography Open Database and relaxing it with the learned potential PET-OMat"}, "ground_state": {"method": "r²SCAN", "program": "dft", "energy_above_hull_meV_per_atom": 81, "magnetic_order": "none"}, "notes_on_the_results": {"notes": ["The plasma frequency is 3.69 eV in the ab plane and 2.04 along c, with a root mean square of 3.23.", "The resistivity times λ is 15.5 × 10⁻¹⁶ Ω m² in the ab plane and 37.7 along c, with a harmonic mean of 19.3."]}, "run_times": {"this_property": ["r²SCAN single point with band energies (11 atoms, 300 k-points, bands at 65 k-points): 20 s on 4 vCPUs (Intel Xeon).", "r²SCAN single point with band energies, 4 runs (11 atoms, 300 k-points): from 7 s (bands at 147 k-points) to 10 s (bands at 320 k-points) on 16 vCPUs (AMD EPYC), summing to 34 s.", "BoltzTraP2, band interpolation and Boltzmann transport, 3 runs (11 atoms, 5 bands): from 3 s (65 irreducible k-points) to 5 s (354 irreducible k-points) on 4 vCPUs (AMD EPYC), summing to 12 s.", "Together these used 11 vCPU-minutes."]}}